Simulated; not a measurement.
{"formula": "Cs4Au2O", "space_group": "C2/m", "property": "effective masses", "method": {"name": "r²SCAN without spin–orbit coupling or phonons, as the bare bands' conductivity masses, averaged over each edge's carriers at 300 K", "program": "The DFT code and BoltzTraP2 26.3.1"}, "notes": ["A carrier's mass is the harmonic mean over directions.", "The distance to the next band is the least at one k-point, among the states within 0.1 eV of the edge.", "Spin–orbit coupling on its heavy atoms can change the masses markedly.", "Values are capped at 50 mₑ. A heavier mass is only rough, and the interpolation's noise can make it far too light.", "Coordinates of k are in the reciprocal axes of the conventional cell.", "The remaining notes are on the crystal's structure and ground state.", "In an intermetallic compound, boride, carbide or silicide of a transition metal, the gap in r²SCAN can be too wide as well as too narrow."], "caution": "Some of these results are doubtful; see the notes after them.", "values": {"electron_mass_mₑ": 0.51, "electron_masses_by_direction_mₑ": {"at 4° from [10−1]": 0.32, "along b": 0.54, "at 19° from [101]": 1.1}, "electron_density_of_states_mass_mₑ": 0.56, "effective_density_of_conduction_states_at_300_K_per_cm3": 1e+19, "conduction_bottom_at": "zone-boundary point k = (1, 0, −0.5)", "distance_to_the_next_conduction_band_eV": 0.82, "hole_mass_mₑ": 5.1, "hole_masses_by_direction_mₑ": {"along b": 1.9, "at 5° from a": 22, "at 5° from the normal to the ab plane": "over 50"}, "hole_density_of_states_mass_mₑ": 9.5, "effective_density_of_valence_states_at_300_K_per_cm3": 7.3e+20, "valence_top_at": "zone-boundary point k = (0.5, 0.5, 0)", "distance_to_the_next_valence_band_eV": 0.03}, "structure": {"cell": {"a": 13.925, "b": 4.473, "c": 9.512, "beta": 115.53}, "sites": [["Cs", "4i", 0.0606, 0, 0.3273], ["Cs", "4i", 0.3536, 0, 0.9532], ["Au", "4i", 0.3493, 0, 0.3375], ["O", "2a", 0, 0, 0]], "relaxed_in": "r²SCAN", "starting_structure": "a calculated one from the Alexandria database"}, "ground_state": {"method": "r²SCAN", "program": "dft", "energy_above_hull_meV_per_atom": 38, "magnetic_order": "none"}, "notes_on_the_results": {"notes": ["Holes, whose edge lies at the zone-boundary point k = (0.5, 0.5, 0): 1.88 mₑ along b, 21.8 at 5° from a and 81 at 5° from the normal to the ab plane, with a harmonic mean of 5.09. Their density-of-states mass, with all bands and valleys, is 9.50 mₑ. At the edge's own wavevector, the next band lies 0.19 eV lower. Among the states within 0.1 eV of the edge, that vertical distance falls to about 0.03 eV.", "The gap of these bands, 0.98 eV, is well under HSE06's with spin–orbit coupling, 1.66, so their edges may be other states than the real ones, or have other shapes."], "on_the_method": {"known_error": "We have no test on bands as narrow as its holes', whose masses depend strongly on the functional, and whose real carriers often hop as small polarons."}}, "run_times": {"this_property": ["r²SCAN single point with band energies (7 atoms, 36 k-points, bands at 65 k-points): 18 s on 4 vCPUs (Intel Xeon).", "r²SCAN single point with band energies, 4 runs (7 atoms, 36 k-points): from 10 s (bands at 158 k-points) to 19 s (bands at 320 k-points) on 16 vCPUs (Intel Xeon), summing to 53 s.", "BoltzTraP2, band interpolation and Boltzmann transport (7 atoms, 4 bands, 477 irreducible k-points): 7 s on 4 vCPUs (Intel Xeon).", "Together these used 16 vCPU-minutes."]}}